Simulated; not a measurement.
{"material": "amorphous Fe₅₇B₂₃Ta₂₀", "nominal_atomic_percent": {"B": 23.0, "Fe": 57.0, "Ta": 20.0}, "how_its_cells_were_made": "The learned potential PET-OMat-S 1.0 cooled 4 melts of about 100 atoms (starting temperature 3700 to 4000 K) at 100 to 110 K/ps, with its pressure corrected to DFT's, to 45% of their starting temperature, and then to 300 K in a few ps. VASP, in r²SCAN at one k-point, with collinear spin from a ferromagnetic start, then relaxed each glass's atoms and volume at 0 K. So fast a quench leaves more disorder than a real glass has, and the composition may really crystallise or unmix.", "cell": "Number 2 of 4. One cell's values scatter about the glass's.", "atoms_in_the_cell": {"B": 24, "Fe": 58, "Ta": 20}, "structure": {"method": "A learned potential's quench, relaxed in r²SCAN by VASP.", "cubic_cell_side_angstrom": 10.538, "positions_angstrom": {"B": [[9.04, 4.46, 1.98], [7.63, 1.98, 3.55], [9.53, 10.07, 1.05], [7.7, 1.04, 6.73], [2.19, 3.07, 8.43], [5.18, 9.4, 2.81], [3.05, 7.44, 1.4], [5.03, 0.56, 8.06], [9.01, 0.72, 3.69], [0.95, 2.6, 1.97], [2.43, 2.54, 5.02], [5.7, 3.09, 10.02], [6.8, 8.62, 3.31], [6.88, 6.97, 0.73], [0.78, 5.34, 5.35], [9.89, 10.13, 8.35], [3.05, 10.47, 2.35], [5.64, 4.58, 2.37], [6.87, 0.5, 8.29], [2.32, 3.92, 2.09], [4.72, 5.71, 7.03], [7.68, 7.54, 2.2], [1.48, 7.49, 8.29], [1.9, 10.44, 3.64]], "Fe": [[8.87, 1.59, 8.35], [4.29, 3.24, 1.18], [2.08, 8.81, 4.98], [0.11, 0.58, 2.33], [7.79, 3.5, 9.39], [5.61, 9.57, 9.23], [3.38, 8.57, 3.22], [1.94, 6.95, 6.22], [1.95, 3.15, 0.02], [7.77, 3.57, 6.97], [9.5, 2.72, 2.84], [8.88, 2.33, 5.28], [8.42, 10.22, 9.87], [0.37, 9.75, 10.13], [9.81, 6.71, 2.26], [6.69, 5.82, 6.04], [5.36, 8.66, 4.82], [7.47, 5.59, 2.18], [5.89, 10.38, 6.47], [5.28, 3.95, 6.23], [9.11, 8.1, 0.56], [8.63, 7.48, 6.6], [0.0, 9.86, 4.49], [1.9, 0.76, 0.75], [10.37, 7.37, 4.76], [3.48, 6.93, 8.07], [4.13, 6.7, 5.25], [2.78, 4.67, 6.27], [1.82, 5.2, 8.76], [3.97, 9.32, 0.96], [0.53, 1.69, 4.31], [10.34, 3.89, 8.98], [1.28, 3.81, 3.9], [7.41, 7.69, 9.35], [9.86, 5.02, 3.78], [9.14, 5.15, 5.88], [1.81, 0.54, 5.86], [9.84, 7.99, 8.79], [9.88, 0.56, 6.44], [6.36, 1.91, 5.36], [5.95, 5.08, 0.32], [8.52, 5.71, 8.07], [8.06, 9.53, 7.67], [8.09, 0.82, 1.77], [6.76, 1.28, 10.22], [4.97, 0.82, 1.67], [0.44, 4.56, 1.35], [0.18, 6.05, 7.38], [6.31, 5.28, 8.47], [6.06, 2.38, 8.04], [8.89, 9.14, 2.83], [3.25, 5.36, 0.91], [6.63, 0.16, 3.51], [2.7, 1.93, 2.84], [7.86, 6.96, 4.26], [0.51, 8.95, 6.95], [2.54, 8.92, 9.62], [5.49, 2.48, 3.28]], "Ta": [[0.61, 3.18, 6.55], [3.92, 4.25, 3.84], [3.39, 9.51, 7.21], [3.65, 2.04, 6.88], [5.95, 7.82, 7.24], [4.73, 7.23, 10.15], [7.23, 4.21, 4.2], [2.0, 6.27, 3.28], [8.76, 5.57, 10.53], [6.66, 9.28, 1.02], [4.11, 0.42, 4.45], [3.87, 1.38, 9.72], [9.85, 2.01, 0.26], [1.15, 6.79, 0.04], [8.04, 9.53, 5.22], [1.21, 0.99, 8.47], [7.17, 3.09, 1.41], [5.19, 6.89, 2.56], [4.09, 4.29, 8.92], [1.12, 8.82, 2.01]]}}, "density": {"method": "The volume that VASP's r²SCAN gave after the learned potential's quench.", "known_error": "Against 31 measured amorphous metals it was 3% high on average, and its root-mean-square error in a change was 9%.", "g_per_cm3": 10.1}}